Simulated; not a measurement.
{"material": "amorphous Ta₂O₅", "defect": "Os in place of Ta", "method": "These results are calculated by density functional theory, in the hybrid HSE06 unless a key names another functional. The film is modelled by 6 periodic cells, with no surface, which were chosen from 8 for a low energy and a wide gap. First the learned potential PET-MAD-S 1.6 quenched them from the melt at about 70 K/ps, with springs to keep hot anions from pairing. r²SCAN then aged each by keeping whichever of over 100 local disturbances lowered it, and r²SCAN+rVV10 relaxed it to zero stress. Plain r²SCAN then relaxed its atoms once more. Each site is a random Ta atom of a cell. The film only relaxes about the defect, and isn't melted or annealed with it, so an impurity that was there during growth may be bonded otherwise. Our plane-wave PAW DFT code relaxed each charge at fixed volume and spin, first in r²SCAN (500 eV) from distorted starts and from the neighbouring charges' structures, and then in HSE06 (450 eV) from the best of those, at Γ. Spin–orbit coupling and zero-point motion are left out. Charged cells have Kumagai and Oba's correction, and vertical levels that of Gake et al., both in our own code, with the film's dielectric constants from perturbation theory in r²SCAN, at Γ in one to three of its cells.", "known_error": "In our tests, mostly on vacancies, H and main-group guests in oxides and nitrides, a site's thermodynamic level in HSE06 moved by 0.05 eV in VASP at the same structures (root mean square), by 0.2 in a cell four times as large, and by 0.2 with 60% more starts, which moved a mean of six sites by 0.1. Most hardly moved, and a few by 1 eV or more. Those starts moved HSE06's vertical levels by 0.4 eV, and formation energies in both HSE06 and r²SCAN by 0.2, apart from two sites in Si₃N₄. Where we compared them, HSE06's gaps of such cells lay from about 1.5 eV under measured ones (SiO₂ and AlN) to about 1 over (Nb₂O₅), so whether a level near an edge is in a real film's gap isn't settled.", "check_against_measurements": "In HSE06, eleven vertical levels in amorphous oxides were 0.9 eV from measured absorption, photoemission and detrapping energies (root mean square), which misses our bar of 0.6, though an absorption also has the attraction that these leave out. The error in a change was 1.2 eV, against 2.1 for predicting none. HSE06's thermodynamic levels in two silicate glasses failed against redox potentials in melts: under 80% of pairs were in order, and changes were worse than predicting none. A melt compensates each charge and these cells don't, and the errors follow the defect's charge, by about 1 eV for each unit.", "definitions": "A level is the Fermi level at which two relaxed charges are equal in energy, whatever barrier lies between them. A vertical level keeps the atoms of its first charge, and has no attraction between electron and hole. Each method's edges are its own highest filled and lowest empty levels of the same cell with nothing added. They can be tail states, and they and the film's own traps can lie on the miscoordinated atoms that a fast quench leaves. U is the level at which a charge gains an electron less that at which it loses one. It is given only at sites where every carrier is on or beside the defect, and the spin on the Os changes in both steps with no bond between anions made or broken, so its mean needn't be the difference of the mean levels. A carrier counts as spread if under about half of it lies in a sphere of 15 atoms' volume. So small a cell can't hold a shallow, hydrogen-like state. A state with no unpaired electron is spin-restricted. Each method has its own state of each charge, which is the lowest that it found, except that one with a spread carrier has to be 0.7 eV lower to count, and one with a carrier trapped elsewhere 0.5 eV. Charges that weren't tried can be lower, as the film itself can trap further carriers. A bond is any contact within 0.45 Å of the covalent radii's sum that no third atom bridges at over 80°. Formation energies have the Fermi level at the method's own valence edge, and exchange atoms with hcp Os and bcc Ta. They leave out what the glass itself gained, where undoing the defect shows a gain. If the Os held all the change, its formal valence would be the charge plus 5. An atom's spin or share is that in its Voronoi cell.", "charges_tried": ["+1", "0", "−1", "−2", "−3"], "site": "4 of 6", "place_angstrom": [10.72, 8.1, 11.14], "bonds_of_the_Ta_that_was_there_in_r2scan": "O at 1.89, O at 1.91, O at 1.94, O at 1.98, O at 2.06, O at 2.13 Å", "the_host_cells_atoms_by_number_of_bonds_in_r2scan": {"O": {"2": 60, "3": 15}, "Ta": {"4": 1, "5": 14, "6": 14, "7": 1}}, "structure_before_relaxing_made_from_the_r2scan_host": {"lattice_angstrom": [[11.385, -0.149, 0.019], [-0.15, 11.592, -0.033], [0.018, -0.032, 11.585]], "positions_angstrom": {"O1": [10.08, 2.67, 7.03], "O2": [6.6, 0.81, 3.03], "O3": [1.36, 6.99, 7.25], "O4": [3.78, 0.42, 7.86], "O5": [0.48, 7.33, 9.8], "O6": [8.26, 4.22, 11.68], "O7": [0.49, 2.14, 9.58], "O8": [6.89, 9.37, 9.47], "O9": [7.6, 3.61, 7.08], "O10": [2.51, 10.36, 0.51], "O11": [4.69, 9.65, 7.81], "O12": [7.02, 8.35, 1.96], "O13": [11.04, 9.82, 5.12], "O14": [7.84, -1.3, 3.63], "O15": [6.18, 9.3, 5.57], "O16": [6.3, 3.47, 1.63], "O17": [4.39, 12.11, 4.33], "O18": [3.3, 6.65, 11.03], "O19": [7.62, 5.57, 5.23], "O20": [2.9, 8.93, 9.8], "O21": [3.16, 3.26, 3.51], "O22": [10.96, 4.2, 2.57], "O23": [5.86, 11.61, 6.14], "O24": [5.0, 9.76, 3.15], "O25": [5.49, 5.91, 6.39], "O26": [0.71, 3.21, 4.6], "O27": [2.99, 5.38, 8.45], "O28": [10.39, 6.23, 0.28], "O29": [1.05, 8.03, 0.74], "O30": [7.23, 1.32, 10.94], "O31": [9.91, 0.61, 10.91], "O32": [1.83, 5.92, 3.08], "O33": [3.13, 7.97, 2.15], "O34": [2.7, 1.44, 5.53], "O35": [10.83, 11.57, 8.2], "O36": [8.93, 3.02, 9.53], "O37": [5.44, 6.15, 1.56], "O38": [9.92, 4.56, 5.12], "O39": [10.57, 9.06, 7.38], "O40": [4.81, 8.71, 12.05], "O41": [4.74, -0.13, -0.85], "O42": [8.76, 2.34, 4.22], "O43": [1.4, 4.73, 10.34], "O44": [5.26, 4.44, 10.68], "O45": [5.44, 7.28, 4.06], "O46": [7.19, 8.03, 7.38], "O47": [10.53, 6.99, 5.65], "O48": [8.61, 5.39, 2.57], "O49": [8.7, 2.24, 1.59], "O50": [7.46, 10.57, 0.38], "O51": [10.63, 3.26, 0.09], "O52": [1.69, 3.47, 1.33], "O53": [5.51, 6.9, 9.08], "O54": [4.97, 2.94, 6.67], "O55": [10.93, 4.89, 8.23], "O56": [8.29, 5.77, 8.56], "O57": [1.56, 8.15, 4.63], "O58": [6.59, 11.63, 8.61], "O59": [1.82, 9.71, 7.11], "O60": [1.99, 11.42, 9.68], "O61": [3.05, 2.33, 10.8], "O62": [9.18, 7.98, 10.01], "O63": [1.12, 0.97, 0.16], "O64": [9.67, 8.7, 1.1], "O65": [7.14, 6.5, 11.04], "O66": [0.72, 9.73, 2.76], "O67": [3.63, 1.03, 1.75], "O68": [6.24, 3.42, 4.28], "O69": [1.26, 0.86, 3.19], "O70": [10.63, 0.6, 5.22], "O71": [8.32, 10.63, 6.8], "O72": [10.82, 6.96, 3.08], "O73": [11.19, 9.85, 10.6], "O74": [8.25, 7.74, 4.51], "O75": [9.77, 11.05, 2.4], "Ta76": [10.14, 10.75, 6.67], "Ta77": [4.39, 1.2, 6.33], "Ta78": [9.17, 4.08, 8.09], "Ta79": [6.02, 10.81, 4.24], "Ta80": [3.07, 0.58, 0.01], "Ta81": [1.41, 4.15, 3.03], "Ta82": [7.3, 2.46, 2.95], "Ta83": [11.18, 10.98, 3.55], "Ta84": [1.27, 3.03, 11.06], "Ta85": [6.26, 4.25, 5.96], "Ta86": [4.24, 5.78, 9.75], "Ta87": [8.92, 2.14, 11.29], "Ta88": [6.42, 4.98, 0.48], "Ta89": [9.8, 4.78, 1.17], "Ta90": [3.02, 1.44, 3.56], "Ta91": [6.43, 11.18, 10.41], "Ta92": [1.08, 5.91, 8.8], "Ta93": [5.16, 7.96, 2.25], "Ta94": [10.33, 2.7, 5.2], "Ta95": [8.29, 9.75, 1.81], "Ta96": [1.19, 7.81, 2.8], "Ta97": [0.49, 8.29, 6.22], "Ta98": [2.96, 10.22, 8.42], "Ta99": [6.54, 9.98, 7.49], "Ta100": [7.51, 7.32, 9.38], "Ta101": [2.94, 8.55, 11.71], "Ta102": [0.22, 0.26, 10.04], "Ta103": [6.63, 7.31, 5.51], "Ta104": [9.4, 6.22, 4.26], "Os105": [10.72, 8.1, 11.14]}}, "gap_in_hse06_ev": 5.05, "gap_in_r2scan_ev": 3.94, "levels": [{"charges": "+1/0", "above_valence_edge_in_hse06_ev": 1.73, "below_conduction_edge_in_hse06_ev": 3.32, "above_valence_edge_in_r2scan_ev": 1.22}, {"charges": "0/−1", "above_valence_edge_in_hse06_ev": 3.13, "below_conduction_edge_in_hse06_ev": 1.92, "above_valence_edge_in_r2scan_ev": 2.52}, {"charges": "−1/−2", "above_valence_edge_in_hse06_ev": 3.92, "below_conduction_edge_in_hse06_ev": 1.13, "above_valence_edge_in_r2scan_ev": 3.14}, {"charges": "−2/−3", "above_valence_edge_in_hse06_ev": 4.7, "below_conduction_edge_in_hse06_ev": 0.35, "above_valence_edge_in_r2scan_ev": 3.69}], "vertical_levels": [{"from_charge": "+1", "to_charge": "0", "above_valence_edge_in_hse06_ev": 2.83, "below_conduction_edge_in_hse06_ev": 2.22}, {"from_charge": "0", "to_charge": "+1", "above_valence_edge_in_hse06_ev": 0.8, "below_conduction_edge_in_hse06_ev": 4.25}, {"from_charge": "0", "to_charge": "−1", "above_valence_edge_in_hse06_ev": 3.85, "below_conduction_edge_in_hse06_ev": 1.2}, {"from_charge": "−1", "to_charge": "0", "above_valence_edge_in_hse06_ev": 2.4, "below_conduction_edge_in_hse06_ev": 2.65}, {"from_charge": "−1", "to_charge": "−2", "above_valence_edge_in_hse06_ev": 4.51, "below_conduction_edge_in_hse06_ev": 0.54}, {"from_charge": "−2", "to_charge": "−1", "above_valence_edge_in_hse06_ev": 3.33, "below_conduction_edge_in_hse06_ev": 1.72}, {"from_charge": "−2", "to_charge": "−3", "above_valence_edge_in_hse06_ev": 5.12, "below_conduction_edge_in_hse06_ev": -0.07, "notes_on_hse06": ["Here it lies within the conduction band."]}, {"from_charge": "−3", "to_charge": "−2", "above_valence_edge_in_hse06_ev": 4.26, "below_conduction_edge_in_hse06_ev": 0.79}], "u_by_charge_in_hse06_ev": {"0": 1.4, "−1": 0.79, "−2": 0.78}, "states_in_hse06": [{"charge": "+1", "unpaired_electrons": 2, "carriers": "on or beside the defect", "lowest_of_the_charges_tried_at_fermi_levels": "below 1.73 eV", "formation_energy_in_r2scan_ev": 6.42, "correction_included_in_hse06_ev": 0.07, "bonds_of_the_added_Os": "O at 1.78, O at 1.84, O at 1.87, O at 1.92, O at 1.98, O at 2.03 Å", "atoms_with_most_spin": [{"atom": "Os105", "spin": 1.21}, {"atom": "O73", "spin": 0.18, "from_the_added_atom_angstrom": 1.8, "bonds": "Os at 1.78, Ta at 2.17 Å"}, {"atom": "O62", "spin": 0.15, "from_the_added_atom_angstrom": 1.9, "bonds": "Ta at 1.89, Os at 1.92 Å"}, {"atom": "O64", "spin": 0.13, "from_the_added_atom_angstrom": 1.8, "bonds": "Os at 1.84, Ta at 1.94 Å"}], "other_minima": [{"uncorrected_energy_over_this_in_hse06_ev": 0.28, "unpaired_electrons": 0}], "unpaired_electrons_tried_in_either_method": [0, 2], "starts": {"HSE06": 2, "r²SCAN": 8}, "largest_force_ev_per_angstrom": 0.016, "relaxed_positions_of_atoms_that_moved_over_0.15_angstrom": {"O3": [1.33, 7.07, 7.37], "O17": [4.28, 12.01, 4.36]}}, {"charge": "0", "unpaired_electrons": 3, "carriers": "on or beside the defect", "lowest_of_the_charges_tried_at_fermi_levels": "above 1.73 eV and below 3.13 eV", "formation_energy_in_r2scan_ev": 7.63, "bonds_of_the_added_Os": "O at 1.89, O at 1.91, O at 1.91, O at 1.93, O at 1.95, O at 2.02 Å", "atoms_with_most_spin": [{"atom": "Os105", "spin": 1.93}, {"atom": "O73", "spin": 0.2, "from_the_added_atom_angstrom": 1.9, "bonds": "Os at 1.89, Ta at 1.92 Å"}, {"atom": "O64", "spin": 0.17, "from_the_added_atom_angstrom": 1.9, "bonds": "Ta at 1.87, Os at 1.91 Å"}, {"atom": "O62", "spin": 0.16, "from_the_added_atom_angstrom": 1.9, "bonds": "Ta at 1.89, Os at 1.91 Å"}], "other_minima": [{"uncorrected_energy_over_this_in_hse06_ev": 0.52, "unpaired_electrons": 1}], "unpaired_electrons_tried_in_either_method": [1, 3], "starts": {"HSE06": 2, "r²SCAN": 10}, "largest_force_ev_per_angstrom": 0.026}, {"charge": "−1", "unpaired_electrons": 2, "carriers": "on or beside the defect", "lowest_of_the_charges_tried_at_fermi_levels": "above 3.13 eV and below 3.92 eV", "formation_energy_in_r2scan_ev": 10.15, "correction_included_in_hse06_ev": 0.05, "bonds_of_the_added_Os": "O at 1.90, O at 1.96, O at 1.97, O at 1.97, O at 1.98, O at 2.06 Å", "atoms_with_most_spin": [{"atom": "Os105", "spin": 1.38}, {"atom": "O73", "spin": 0.16, "from_the_added_atom_angstrom": 1.9, "bonds": "Ta at 1.89, Os at 1.90 Å"}], "unpaired_electrons_tried_in_either_method": [0, 2, 4], "starts": {"HSE06": 1, "r²SCAN": 10}, "largest_force_ev_per_angstrom": 0.03}, {"charge": "−2", "unpaired_electrons": 1, "carriers": "on or beside the defect", "lowest_of_the_charges_tried_at_fermi_levels": "above 3.92 eV and below 4.70 eV", "formation_energy_in_r2scan_ev": 13.29, "correction_included_in_hse06_ev": 0.24, "bonds_of_the_added_Os": "O at 1.97, O at 1.97, O at 1.99, O at 1.99, O at 2.01, O at 2.11 Å", "atoms_with_most_spin": [{"atom": "Os105", "spin": 0.74}], "other_minima": [{"uncorrected_energy_over_this_in_hse06_ev": 1.08, "unpaired_electrons": 3, "carriers": "some trapped elsewhere in the film"}], "unpaired_electrons_tried_in_either_method": [1, 3, 5], "starts": {"HSE06": 2, "r²SCAN": 11}, "largest_force_ev_per_angstrom": 0.02}, {"charge": "−3", "unpaired_electrons": 0, "carriers": "on or beside the defect", "lowest_of_the_charges_tried_at_fermi_levels": "above 4.70 eV", "formation_energy_in_r2scan_ev": 16.99, "correction_included_in_hse06_ev": 0.58, "bonds_of_the_added_Os": "O at 1.99, O at 2.00, O at 2.00, O at 2.00, O at 2.01, O at 2.11 Å", "other_minima": [{"uncorrected_energy_over_this_in_hse06_ev": 0.44, "unpaired_electrons": 2, "carriers": "some trapped elsewhere in the film"}], "unpaired_electrons_tried_in_either_method": [0, 2, 4], "starts": {"HSE06": 2, "r²SCAN": 10}, "largest_force_ev_per_angstrom": 0.031, "relaxed_positions_of_atoms_that_moved_over_0.15_angstrom": {"O64": [9.59, 8.81, 0.99], "Ta102": [0.19, 0.11, 10.07]}}]}